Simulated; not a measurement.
{"formula": "Rb3Na2PuF9", "space_group": "P-3m1", "property": "electric field gradients and quadrupole couplings", "method": {"name": "r²SCAN+U (U = 1 eV on Pu)", "program": "dft", "known_error": "In our tests on 74 crystals, none a known magnet or with a U, 83 quadrupole couplings lay typically 10% from the measured ones, but small ones can be far off, and in four salts with nearly degenerate d orbitals Fe's Mössbauer splittings were mostly 1.6 to 3 times too large."}, "notes": ["The gradients are for atoms at rest. Vzz is the tensor's principal value of largest size. A coupling is the size of eQVzz/h, for the isotope's tabulated quadrupole moment Q (Stone, IAEA, INDC(NDS)-0833, 2021). A site's number counts its element's sites in the structure's order.", "Spin–orbit coupling is left out, which can move the gradients at and beside Pu. In our tests it moved some heavy elements' by next to nothing, and Bi's in Bi₂Se₃ by over half.", "The gradients are those of the magnetic state, whose order, uneven filling of the orbitals or slight distortion can give a site a gradient or an asymmetry that the structure's symmetry forbids. Where it makes a site's atoms differ, the largest is given. An NQR line leaves out the hyperfine field of that order, which would split it.", "The remaining notes are on the crystal's structure and ground state.", "r²SCAN+U can choose the wrong magnetic order, or give one to a crystal that really has none."], "caution": "The crystal's structure or ground state is in some doubt; see the notes after the results.", "structure": {"cell": {"a": 6.184, "c": 8.112}, "sites": [["Rb", "1a", 0, 0, 0], ["Rb", "2d", "1/3", "2/3", 0.248], ["Na", "2d", "1/3", "2/3", 0.8417], ["Pu", "1b", 0, 0, 0.5], ["F", "3e", 0.5, 0, 0], ["F", "6i", 0.1588, 0.8412, 0.6638]], "relaxed_in": "r²SCAN+U (U = 1 eV on Pu)", "starting_structure": "a calculated one from the Alexandria database"}, "values": {"sites": {"Rb1": {"Vzz_1e21_V_per_m2": 5.92, "asymmetry": 0.0, "isotope": "87Rb", "quadrupole_coupling_size_MHz": 19.1, "highest_NQR_line_MHz": 9.56}, "Rb2": {"Vzz_1e21_V_per_m2": -2.04, "asymmetry": 0.0, "isotope": "87Rb", "quadrupole_coupling_size_MHz": 6.59, "highest_NQR_line_MHz": 3.29}, "Na": {"Vzz_1e21_V_per_m2": -0.042, "asymmetry": 0.0, "Vzz_axis": "along c", "isotope": "23Na", "quadrupole_coupling_size_MHz": 0.106, "highest_NQR_line_MHz": 0.053}, "Pu": {"Vzz_1e21_V_per_m2": null}, "F1": {"Vzz_1e21_V_per_m2": -1.39, "asymmetry": 0.04}, "F2": {"Vzz_1e21_V_per_m2": 3.24, "asymmetry": 0.0}}}, "ground_state": {"method": "r²SCAN+U", "program": "dft", "energy_above_hull_meV_per_atom": 56, "magnetic_order": "ferromagnetic", "kind_of_order_is_decided_in_this_method": false}, "notes_on_the_results": {"notes": ["In 10²¹ V/m², Vzz comes out as −48.9 (asymmetry 0.00) at Pu. That isn't given as a value, since the f shell may be partly filled, and this calculation can't be relied on for which of its orbitals are filled.", "The remaining notes are on the crystal's structure and ground state.", "The ground state's moments on plutonium are the spins alone, without the orbital moments that spin–orbit coupling brings. The real moments on plutonium, and their order, may be quite different, or they may vanish.", "The magnetic order is undecided, since the lowest states are too close to rank with confidence.", "The electrons with a U may settle in several states, and this is the lowest that a search found in this cell."]}, "run_times": {"this_property": ["r²SCAN+U single point with electric field gradients (15 atoms, 144 k-points, spin-polarised): 95 s on 4 vCPUs (Intel Xeon)."]}}